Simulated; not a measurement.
{"formula": "K2MnU3O11", "space_group": "R-3c", "property": "magnetic ground state among collinear orders", "method": {"name": "r²SCAN+U (U = 1.7 eV on Mn and 1 eV on uranium)", "program": "dft", "known_error": "On oxides and halides with a U in our tests, it told rightly whether a magnet has a net moment or is an antiferromagnet in 158 of 184, missed measured ordered moments by 0.3 μB on average, and gave an order to 10 of 11 that really have none."}, "notes": ["The moments are spins alone, and a site's is that within a sphere whose radius is about 0.4 of its atom's shortest bond.", "The values with spin–orbit coupling rest on a further run, with no atom moved and the spins started along c. All the others leave it out.", "In our tests on oxides of divalent Mn or Ni, the gap in r²SCAN with a U was mostly too narrow, by up to 1.8 eV.", "With spin–orbit coupling a gap in r²SCAN+U is usually too narrow, so it needn't be nearer the real one than the gap without."], "caution": "Some of these results are doubtful; see the notes after them.", "values": {"magnetic_order": "ferromagnetic", "kind_of_order_is_decided_in_this_method": true, "net_moment_μB_per_formula_unit": 5.0, "magnetisation_T": 0.23, "site_moments_μB": {"Mn": 4.28, "U": 0.05}, "with_spin_orbit": {"sizes_of_spin_moments_μB": {"Mn": 4.28}, "net_spin_moment_μB_per_formula_unit": 4.99}, "without_it_on_the_same_k_points": {"sizes_of_spin_moments_μB": {"Mn": 4.28}, "net_spin_moment_μB_per_formula_unit": 5.0}, "list_of_orders": [{"order": "parallel spins", "energy_meV_per_magnetic_atom": 0}, {"order": "spins opposed in 2/3 of the Mn–Mn pairs at 6.84 Å and 1/3 at 7.31 Å", "energy_meV_per_magnetic_atom": 0.9}, {"order": "spins opposed in none of the Mn–Mn pairs at 6.84 Å and half at 7.31 Å", "energy_meV_per_magnetic_atom": 1.3}, {"order": "spins opposed in 2/3 of the Mn–Mn pairs at 6.84 Å and half at 7.31 Å", "energy_meV_per_magnetic_atom": 1.3}]}, "structure": {"cell": {"a": 6.841, "c": 36.893}, "sites": [["K", "12c", 0, 0, 0.1715], ["Mn", "6b", 0, 0, 0], ["U", "18e", 0.364, 0, 0.25], ["O", "12c", 0, 0, 0.0948], ["O", "18e", 0.7482, 0, 0.25], ["O", "36f", 0.0185, 0.2796, 0.5323]], "relaxed_in": "r²SCAN+U (U = 1.7 eV on Mn and 1 eV on uranium)", "starting_structure": "a measured one from the Crystallography Open Database"}, "ground_state": {"method": "r²SCAN+U", "program": "dft", "energy_above_hull_meV_per_atom": 0}, "notes_on_the_results": {"notes": ["By their coarse meshes of k-points, the list's energies can be several meV off.", "This is the lowest state found from six collinear starts. The list's distances and energies, per Mn, are from rougher runs with fewer k-points, on the structure relaxed from parallel spins. With the full k-points, and relaxed only where that promised a gain, the best other state lies 0.9 meV per Mn higher. The list leaves out further states, from +1.8 up.", "The ground state's band edges weren't searched for again with spin–orbit coupling, so its gap with that may be too wide."]}}